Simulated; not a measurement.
{"formula": "CuAl2Br8", "space_group": "C2/m", "property": "magnetic ground state among collinear orders", "method": {"name": "r²SCAN+U+rVV10 (U = 3 eV on Cu)", "program": "dft", "known_error": "It can choose the wrong order, or give one to a crystal that really has none, and on three antiferromagnets of divalent Cu in our tests, r²SCAN with a U made the strongest coupling 1.3 to 1.9 times the measured one. Its competing phases and elements may have used any of our builds. Put on one zero, their energies agreed within 0.13 meV per atom in nine of ten, but about one magnetic run in fifty ended in another state."}, "notes": ["The moments are spins alone, and a site's is that within a sphere whose radius is about 0.4 of its atom's shortest bond.", "A label such as Br3 counts that element's sites, in the structure's order.", "In our tests on five chlorides and bromides, the gap in r²SCAN with a U was up to 1.5 eV too narrow."], "caution": "Some of these results are doubtful; see the notes after them.", "structure": {"cell": {"a": 13.226, "b": 7.995, "c": 6.309, "beta": 92.74}, "sites": [["Cu", "2a", 0, 0, 0], ["Al", "4i", 0.183, 0, 0.3771], ["Br", "4i", 0.1807, 0, 0.7379], ["Br", "4i", 0.344, 0, 0.2726], ["Br", "8j", 0.0832, 0.2174, 0.2238]], "relaxed_in": "r²SCAN+U+rVV10 (U = 3 eV on Cu)", "starting_structure": "a calculated one from the Alexandria database"}, "values": {"magnetic_order": "antiferromagnetic", "kind_of_order_is_decided_in_this_method": false, "net_moment_μB_per_formula_unit": 0.0, "site_moments_μB": {"Cu": [0.48, -0.48], "Br3": [0.08, -0.08]}, "list_of_orders": [{"order": "the ground state's order (spins opposed in all of the Cu–Cu pairs at 6.31 Å and none at 7.73 Å)", "energy_meV_per_magnetic_atom": -0.4}, {"order": "spins opposed in none of the Cu–Cu pairs at 6.31 Å and all at 7.73 Å", "energy_meV_per_magnetic_atom": -0.1}, {"order": "parallel spins", "energy_meV_per_magnetic_atom": 0}, {"order": "spins opposed in all of the Cu–Cu pairs at 6.31 Å and half at 7.73 Å", "energy_meV_per_magnetic_atom": 0.0}]}, "ground_state": {"method": "r²SCAN+U+rVV10", "program": "dft", "energy_above_hull_meV_per_atom": 12}, "notes_on_the_results": {"notes": ["By their coarse meshes of k-points, the list's energies can be several meV off.", "The lowest orders that were compared lie within 1 meV per magnetic atom of each other, so in this method the crystal would order only below about 10 K, if at all, unless other pairs of spins couple more strongly.", "The crystal's relaxation moved far from the starting structure.", "Another structure of this formula, one built by analogy in space group P2_1/c, lies 5 meV per atom below the crystal.", "The magnetic order is undecided, since the lowest states are too close to rank with confidence. One of them has a net moment of 1.0 μB per formula unit, and the values are for another. Spins are opposed in all of the Cu–Cu pairs at 6.31 Å and in none at 7.73 Å. The spins form alternating (001) layers, 6.3 Å apart. With its spins parallel, the net moment is 1.00 μB per formula unit, which counts the spin outside the spheres too.", "This is the lowest state found from 11 collinear starts. The list's distances and energies, per Cu, are from rougher runs with fewer k-points, on the structure relaxed from parallel spins. With the full k-points, and relaxed only where that promised a gain, this state lies 0.4 meV per Cu below parallel spins. Relaxing this order promised next to no gain, so its structure is the one to which the parallel start relaxed. The list leaves out further states, from +0.1 up.", "The electrons with a U may settle in several states, and this is the lowest that a search found in this cell."]}}